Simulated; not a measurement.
{"formula": "Sc4Nb2Si3C3", "space_group": "C2/c", "property": "electric field gradients and quadrupole couplings", "method": {"name": "r²SCAN", "program": "dft", "known_error": "In our tests on 74 crystals, 83 quadrupole couplings of various elements lay typically 10% from the measured ones, and within 25% four times in five, though small ones can be far off."}, "notes": ["The gradients are for atoms at rest. Vzz is the tensor's principal value of largest size. A coupling is the size of eQVzz/h, for the isotope's tabulated quadrupole moment Q (Stone, IAEA, INDC(NDS)-0833, 2021). A site's number counts its element's sites in the structure's order."], "values": {"sites": {"Sc1": {"Vzz_1e21_V_per_m2": 0.61, "asymmetry": 0.54, "isotope": "45Sc", "quadrupole_coupling_size_MHz": 3.22, "highest_NQR_line_MHz": 0.669}, "Sc2": {"Vzz_1e21_V_per_m2": 0.6, "asymmetry": 0.58, "isotope": "45Sc", "quadrupole_coupling_size_MHz": 3.19, "highest_NQR_line_MHz": 0.66}, "Nb": {"Vzz_1e21_V_per_m2": 2.05, "asymmetry": 0.52, "Vzz_axis": "at 25° to its shortest bond (to C)", "isotope": "93Nb", "quadrupole_coupling_size_MHz": 15.9, "highest_NQR_line_MHz": 2.58}, "Si1": {"Vzz_1e21_V_per_m2": -6.72, "asymmetry": 0.21}, "Si2": {"Vzz_1e21_V_per_m2": -6.91, "asymmetry": 0.17}, "C1": {"Vzz_1e21_V_per_m2": -1.15, "asymmetry": 0.41}, "C2": {"Vzz_1e21_V_per_m2": 0.62, "asymmetry": 0.43}}}, "structure": {"cell": {"a": 9.787, "b": 5.66, "c": 13.779, "beta": 104.06}, "sites": [["Sc", "8f", 0.116, 0.0757, 0.0979], ["Sc", "8f", 0.2131, 0.0881, 0.4022], ["Nb", "8f", 0.0598, 0.4129, 0.9198], ["Si", "4e", 0, 0.8465, 0.25], ["Si", "8f", 0.1305, 0.4551, 0.2489], ["C", "4c", 0.25, 0.25, 0], ["C", "8f", 0.0805, 0.2585, 0.5002]], "relaxed_in": "r²SCAN", "starting_structure": "a calculated one from the Open Quantum Materials Database"}, "ground_state": {"method": "r²SCAN", "program": "dft", "energy_above_hull_meV_per_atom": 72, "magnetic_order": "none"}, "notes_on_the_results": {"notes": ["By Löwdin's projections, Nb's d orbitals hold 4.14 electrons, and dxy + dx²−y² − (dxz + dyz)/2 − dz² is +0.09, with z along the axis of Vzz. These counts move charge from anions to cations, so they compare only between sites with like neighbours, and to about 0.03 electron. A positive imbalance makes Vzz more positive, but uneven p orbitals, which aren't counted, often outweigh it.", "At Sc1, Sc2, Si1, Si2, C1 and C2, a coarser mesh of k-points may change the gradient by up to a quarter, or by 0.04 × 10²¹ V/m² where it is small."]}, "run_times": {"this_property": ["r²SCAN single point with electric field gradients, 2 runs (24 atoms): 11 s (240 k-points) and 51 s (576 k-points) on 16 vCPUs.", "r²SCAN single point (24 atoms, 240 k-points): 41 s on 16 vCPUs (Intel Xeon).", "Together these used 27 vCPU-minutes."]}}